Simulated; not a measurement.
{"formula": "TlNiF3", "space_group": "P6_3/mmc", "property": "Bader charges", "method": {"name": "r²SCAN+U (U = 2.4 eV on Ni), with Bader's analysis of the density", "program": "our DFT code", "known_error": "In our tests on over 100 crystals, our DFT code's and VASP's mean charges of an element differed by 0.01 e in the median, and by about 0.3 e at most, in perchlorates, where our DFT code's match a calculation with all the electrons."}, "notes": ["A Bader charge is not an oxidation state: in a salt it's usually smaller, and in an alloy it also counts how the atoms share the space.", "Our own script averages the atoms' charges, and gives any maximum of the density on a bond between two like atoms of a non-metal or metalloid to those atoms.", "The values leave out spin–orbit coupling.", "The remaining notes are on the crystal's structure and ground state.", "In our tests on five chlorides and bromides, the gap in r²SCAN with a U was up to 1.5 eV too narrow. We have tested no fluoride, whose gap may be several eV too narrow.", "r²SCAN+U can choose the wrong magnetic order, or give one to a crystal that really has none."], "structure": {"cell": {"a": 5.857, "c": 14.327}, "sites": [["Tl", "2b", 0, 0, 0.25], ["Tl", "4f", "1/3", "2/3", 0.0949], ["Ni", "2a", 0, 0, 0], ["Ni", "4f", "1/3", "2/3", 0.6545], ["F", "6h", 0.5183, 0.0366, 0.25], ["F", "12k", 0.1658, 0.3316, 0.5794]], "relaxed_in": "r²SCAN+U (U = 2.4 eV on Ni)", "starting_structure": "a calculated one from the Materials Cloud three-dimensional crystals database, as copied in the data set Massive Atomic Diversity"}, "values": {"mean_charges_e": {"Tl": 0.9, "Ni": 1.48, "F": -0.79}, "mean_basin_volumes_Å3": {"Tl": 24.8, "Ni": 8.7, "F": 12.5}}, "ground_state": {"method": "r²SCAN+U", "program": "our DFT code", "energy_above_hull_meV_per_atom": 0, "magnetic_order": "ferrimagnetic"}, "run_times": {"this_property": ["Our DFT code, r²SCAN+U single point with Bader charges (30 atoms, 147 k-points, spin-polarised): 36 s on 16 vCPUs (AMD EPYC)."]}}